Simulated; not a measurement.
{"formula": "Cu6TaNbSe8", "space_group": "F-43m", "property": "point defect", "of": {"defect": "Ta on Nb's site"}, "method": {"name": "DD-RSH-CAM supercell at one k-point, with the atoms held where r²SCAN left them after a search in PBEsol, and corrected for its size", "program": "VASP 6.6.1, with our DFT code for the band gap and the permittivities, and pydefect 0.10.1 for the correction"}, "notes": ["Where Ta has a partly filled d or f shell, its levels are less sure, since its structures and spins come from semilocal functionals, and a hybrid too can misplace such a shell.", "An electron that might trap itself beside it wasn't sought. Only the nearest neighbours are listed, so longer bonds may be left out.", "The remaining notes are on the crystal's structure and ground state.", "r²SCAN puts Cu's and Ag's filled d levels too high, so such a compound's gap is typically 0.6 to 1.1 eV too narrow, and can close."], "values": {"host_band_gap_eV": 2.73, "stable_charges": [0], "transition_levels": []}, "structure": {"cell": {"a": 11.33}, "sites": [["Cu", "24f", 0.2503, 0, 0], ["Ta", "4a", 0, 0, 0], ["Nb", "4b", 0.5, 0.5, 0.5], ["Se", "16e", 0.1245, 0.1245, 0.1245], ["Se", "16e", 0.6247, 0.6247, 0.6247]], "relaxed_in": "r²SCAN", "starting_structure": "a calculated one from the Materials Project"}, "ground_state": {"method": "r²SCAN", "program": "our DFT code", "energy_above_hull_meV_per_atom": 0, "magnetic_order": "none"}, "notes_on_the_results": {"notes": ["Charges from +2 to −2 were calculated, in a supercell of 64 atoms whose images lie 11.3 Å apart. There, at one mean-value k-point, away from Γ, VASP relaxed 15 defect structures with PBEsol, and then, with r²SCAN, the best at each charge that the defect held. A relaxation stops, often at its first step in the second functional, once it is predicted to gain under 4 meV more in the first or 8 meV in the second, and that gain is counted. One that runs out of steps may have up to 50 meV left. The size correction (after Kumagai and Oba) uses a static permittivity of 7.0.", "VASP then ran DD-RSH-CAM on one of the defect's structures and on the perfect cell, with the atoms held. Those are the states that were stable in r²SCAN or might become so, with any other spin that lay lowest in PBEsol but that neither of the two could hold, and the hybrid hasn't tested any other charge. The valence-band top is the perfect cell's highest level, moved by r²SCAN's step from its k-point to the true top, and the gap of 2.7 eV is DD-RSH-CAM's by our DFT code. These values leave out spin–orbit coupling, which narrows the ground state's gap by 0.02 eV. DD-RSH-CAM's share of exact exchange falls from 100% at short range to 15% at long range, which is the inverse of the crystal's electronic permittivity, and is half way between at 0.4 Å. Where a band edge is made of d levels whose shell isn't full, DD-RSH-CAM's gap can be far too wide: by 1 to 3 eV in the monoxides from MnO to NiO (Liu et al., 2020, J. Phys.: Condens. Matter 32, 015502). In our tests it is 0.7 eV too wide in TiO₂, whose shell is empty, and in LiCoO₂, whose cobalt has no moment, it is 6.5 eV where HSE06 gives 4.2. In our tests DD-RSH-CAM gives Cu₂O its measured gap, but makes those of CuCl, CuBr and CuI 0.5 to 0.8 eV too wide.", "The defect is neutral at every Fermi level, with no level found in the gap. No positive state was found to be stable in the gap. No negative state was found to be stable in the gap.", "Counting from the valence-band top, the study from r²SCAN's energies, in HSE06's gap of 2.3 eV, has no level in the gap.", "At a charge of 0, it has 4 Se at 2.45 Å and 6 Cu at 2.83 Å, where Nb had 4 Se at 2.45 Å and 6 Cu at 2.83 Å."], "on_the_method": {"known_error": "This sort of defect wasn't checked systematically, but donors' levels deeper than 0.1 eV were 0.4 eV from measured ones on average, and anion vacancies' 0.2 eV."}}, "run_times": {"this_property": ["Our DFT code, r²SCAN DFPT permittivity and Born charges with their ground state (16 atoms, 4×4×4 k-mesh, further k-points of its own for the field's response): 22 s on 16 vCPUs (AMD EPYC).", "Our DFT code, RPA@r²SCAN dielectric matrix at one q-point with its ground state (16 atoms, 1 k-point, 1,517 empty bands, 150 eV screening cutoff): 28 s on 16 vCPUs (AMD EPYC).", "Our DFT code, DD-RSH-CAM single point (16 atoms, 3×3×3 k-mesh): 59 s on 16 vCPUs (AMD EPYC).", "Our DFT code, DD-RSH-CAM's screened stand-in single point with band energies (16 atoms, 3×3×3 k-mesh, bands at 1 k-point): 85 s on 16 vCPUs (AMD EPYC).", "Our DFT code, r²SCAN single point (16 atoms, 3×3×3 k-mesh): 14 s on 4 vCPUs (AMD EPYC).", "Our DFT code, HSE06 single point with band energies (16 atoms, 3×3×3 k-mesh, bands at 1 k-point): 56 s on 16 vCPUs (AMD EPYC).", "Our DFT code, r²SCAN single point with band energies (16 atoms, 4×4×4 k-mesh, bands at 4 k-points): 25 s on 4 vCPUs (AMD EPYC).", "Our DFT code, r²SCAN DFPT Γ-point phonons, permittivity and Born charges with their ground state (16 atoms, 4×4×4 k-mesh, further k-points of its own for the field's response): 63 s on 16 vCPUs (AMD EPYC).", "pydefect, finite-size charge corrections, 13 runs: 2 to 4 s each on 4 vCPUs, summing to 32 s.", "Its runs, timed or not, include those on the perfect crystal, and the semilocal search for the defect's structures."]}}